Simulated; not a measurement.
{"formula": "CrH", "space_group": "P6_3/mmc", "property": "the elastic constants, and the bulk, shear and Young's moduli, in a hybrid", "method": {"name": "small strains in a hybrid, starting from the crystal as relaxed in PBE0", "program": "dft", "run_in": "PBE0", "in_general": "The crystal is strained slightly along each independent direction, in the hybrid that relaxed it and its own magnetic order. Each cell's atoms are relaxed on a coarse k-mesh, and r²SCAN's change of stress on a fine one corrects for that, except in a magnetic or correlated insulator, or where a strain nearly closes r²SCAN's gap. The moduli are Hill's means at 0 K. The DFT code relaxes the crystal and each strained cell's atoms, and gives the stresses. Our own scripts combine them and fit the constants.", "caveats": ["The DFT code strained the relaxed crystal in PBE0. Its largest moment is 3.09 μB. Its stresses are corrected for a coarse k-mesh by runs of r²SCAN.", "Those differ slightly, which adds to the error of any difference between the runs, and can by itself fail a check."]}, "caution": "Some of these results are doubtful; see the notes after them.", "values": {"bulk_modulus_in_GPa": 96, "shear_modulus_in_GPa": 73, "Young's_modulus_in_GPa": 174}, "structure": {"cell": {"a": 2.923, "c": 4.742}, "sites": [["Cr", "2c", "1/3", "2/3", 0.25], ["H", "2a", 0, 0, 0]], "relaxed_in": "PBE0", "starting_structure": "a calculated one from the Alexandria database"}, "notes_on_the_results": {"notes": ["The DFT code strained the relaxed crystal in PBE0. Its largest moment is 3.09 μB. Its stresses are corrected for a coarse k-mesh by runs of r²SCAN. r²SCAN has next to no gap there, so a second coarse mesh checks that correction. With unscreened exchange a metal's shear constants may be further off.", "Elastic constants in GPa (atoms relaxed under strains of about 2%, x along a and y in the plane of a and b, averaged over magnetic domains): C₁₁ = 213, C₁₂ = 52.0, C₁₃ = 42.9, C₃₃ = 167, C₄₄ = 67.0.", "A polycrystal, by Hill's mean: bulk modulus 95.7 GPa, shear modulus 72.9 GPa, Young's modulus 174 GPa, Poisson's ratio 0.20.", "With 300 k-points on the coarse mesh in place of 250, the bulk and shear moduli are 97.1 and 69.6 GPa, and single strains' stiffnesses move by up to 3%.", "Held at PBE0's lattice and not its own, and with its atoms relaxed, r²SCAN gives a bulk modulus of 68.4 GPa and a shear modulus of 69.4 GPa."], "on_the_method": {"caveats": ["r²SCAN has next to no gap there, so a second coarse mesh checks that correction. With unscreened exchange a metal's shear constants may be further off.", "With 300 k-points on the coarse mesh in place of 250, the bulk and shear moduli are 97.1 and 69.6 GPa, and single strains' stiffnesses move by up to 3%."]}}, "run_times": {"this_calculation": ["r²SCAN relaxation in a fixed cell for the elastic constants, 7 runs (8 atoms, 4,186 k-points, spin-polarised): from 54 s (3 steps) to 9.4 min (4 steps) on 16 vCPUs (AMD EPYC), summing to 21 min.", "PBE0 relaxation in a fixed cell for the elastic constants, 7 runs (8 atoms, 250 k-points, spin-polarised): from 4.7 min (4 steps) to 32 min (5 steps) on 16 vCPUs, summing to 73 min.", "r²SCAN single point for the elastic constants, 13 runs (8 atoms, spin-polarised): from 5 s (250 k-points) to 8 s (300 k-points) on 4 vCPUs (AMD EPYC), summing to 95 s.", "r²SCAN single point for the elastic constants, 7 runs (8 atoms, 4,186 k-points, spin-polarised): 56 s to 4.0 min each on 16 vCPUs, summing to 12 min.", "PBE0 single point for the elastic constants, 6 runs (8 atoms, 300 k-points, spin-polarised): 2.5 to 16 min each on 16 vCPUs, summing to 50 min.", "Together these used 42 vCPU-hours."]}}